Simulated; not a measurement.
{"formula": "Ba3SrAu", "space_group": "Cm", "property": "magnetic moments under pressure", "method": {"name": "r²SCAN, from cells of slightly less and more volume with the shape and atoms relaxed, at 0 K", "program": "dft", "known_error": "In our tests of r²SCAN on three strongly magnetic metals, the net moment's fall with pressure was within 12% of the measured one in two of them, but three times too small in YFe₂, and in 29 crystals whose d ln m/d ln V was 1 or more, another meta-GGA found no magnetic order in half, and typically differed by a factor of two in the rest."}, "notes": ["The values leave out spin–orbit coupling.", "The remaining notes are on the crystal's structure and ground state.", "r²SCAN can give a metal moments that are too large, or that the real one lacks, and can choose the wrong order."], "caution": "Some of these results are doubtful; see the notes after them.", "values": {"log_moment_slope_with_log_volume": 0.21, "hydrostatic_bulk_modulus_GPa": null}, "structure": {"cell": {"a": 15.072, "b": 4.393, "c": 16.255, "beta": 108.48}, "sites": [["Ba", "2a", 0, 0, 0], ["Ba", "2a", 0.0112, 0, 0.5967], ["Ba", "2a", 0.2207, 0, 0.4906], ["Ba", "2a", 0.3492, 0, 0.7487], ["Ba", "2a", 0.6434, 0, 0.2335], ["Ba", "2a", 0.6575, 0, 0.8412], ["Sr", "2a", 0.3118, 0, 0.0911], ["Sr", "2a", 0.4355, 0, 0.3412], ["Au", "2a", 0.6879, 0, 0.6416], ["Au", "2a", 0.9629, 0, 0.1974]], "relaxed_in": "r²SCAN", "starting_structure": "a calculated one from the Alexandria database"}, "ground_state": {"method": "r²SCAN", "program": "dft", "energy_above_hull_meV_per_atom": 17, "magnetic_order": "ferromagnetic", "kind_of_order_is_decided_in_this_method": false}, "notes_on_the_results": {"notes": ["With 2% less and more volume (steps of 0.02 in ln V), and the shape and atoms relaxed, in the same magnetic order, the pressure changes by +0.25 and −0.23 GPa, which is a bulk modulus of 12.1 GPa. Each 1% of volume changes a by 0.32%, b by 0.25% and c by 0.43%, and the angles too. Since layers, chains and molecules are too easily squeezed without dispersion forces, that modulus can't be trusted, and nor can a slope per GPa, so neither counts as a result.", "The integral of the spin density's size, which is 0.39 μB per atom, changes by −0.38% when squeezed and by +0.45% when stretched, so d ln m/d ln V is 0.21. The net moment changes by +0.004 and −0.007 μB per formula unit.", "The remaining notes are on the crystal's structure and ground state.", "The magnetic order is undecided, since a rougher run with opposed spins, which are slight within the atomic spheres, ended near or below parallel spins and wasn't followed up."]}, "run_times": {"this_property": ["r²SCAN relaxation in a fixed cell, 7 runs (10 atoms, 225 k-points, spin-polarised): from 3.0 min (1 step) to 6.9 min (3 steps) on 16 vCPUs (AMD EPYC), summing to 37 min."]}}